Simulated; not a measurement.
{"formula": "ScNi3", "space_group": "Pm-3m", "property": "Bader charges", "method": {"name": "r²SCAN, with Bader's analysis of the density", "program": "our DFT code", "known_error": "In our tests on over 100 crystals, our DFT code's and VASP's mean charges of an element differed by 0.01 e in the median, and by about 0.3 e at most, in perchlorates, where our DFT code's match a calculation with all the electrons."}, "notes": ["A Bader charge is not an oxidation state: in a salt it's usually smaller, and in an alloy it also counts how the atoms share the space.", "Our own script averages the atoms' charges, and gives any maximum of the density on a bond between two like atoms of a non-metal or metalloid to those atoms.", "Electrons between the atoms, as in an electride, count as an atom's unless the density has a maximum there."], "caution": "The crystal's structure or ground state is in some doubt; see the notes after the results.", "values": {"mean_charges_e": {"Sc": 1.5, "Ni": -0.5}, "mean_basin_volumes_Å3": {"Sc": 9.2, "Ni": 13.4}}, "structure": {"cell": {"a": 3.673}, "sites": [["Sc", "1a", 0, 0, 0], ["Ni", "3c", 0, 0.5, 0.5]], "relaxed_in": "r²SCAN", "starting_structure": "a calculated one from the Materials Project"}, "ground_state": {"method": "r²SCAN", "program": "our DFT code", "energy_above_hull_meV_per_atom": 38, "magnetic_order": "ferromagnetic"}, "notes_on_the_results": {"notes": ["The remaining notes are on the crystal's structure and ground state.", "The crystal lies 38 meV per atom above another structure of this formula, one built by analogy with a form of YNi₃, in space group R-3m.", "DFT often gives a metal weak moments that the real one lacks, so this one's may not be real."]}, "run_times": {"this_property": ["Our DFT code, r²SCAN single point with Bader charges (4 atoms, 4,394 k-points, spin-polarised): 31 s on 4 vCPUs (AMD EPYC)."]}}